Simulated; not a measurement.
{"formula": "CaY2Se4", "space_group": "P2/m", "property": "spin–orbit splittings at the band edges", "method": {"name": "r²SCAN with spin–orbit coupling", "program": "dft", "known_error": "In our tests on 11 semiconductors with no atom heavier than tellurium, r²SCAN's split-off energies were typically 5% under the measured ones (in Carrier and Wei, arXiv:cond-mat/0403409), while its gaps are usually too narrow, and its spin splittings have had only one test against measurement (Sakano et al., arXiv:1205.3005)."}, "notes": ["The bands, and so the gap, were made self-consistent with spin–orbit coupling, with no atom moved.", "The crystal has an inversion, which with time reversal keeps every level twofold, so no band's spins are split.", "The remaining notes are on the crystal's structure and ground state.", "The gap in r²SCAN+rVV10 is typically 20 to 30% too narrow, by our tests."], "caution": "The crystal's structure or ground state is in some doubt; see the notes after the results.", "values": {"r²SCAN_gap_without_the_coupling_eV": 1.49, "r²SCAN_gap_with_the_coupling_eV": 1.38, "valence_top_at": "Γ", "conduction_bottom_at": "Γ", "valence_split_off_energy_eV": 0.4, "valence_spin_splitting_meV": 0, "valence_spin_splitting_coefficient_α_eV_Å": 0, "conduction_spin_splitting_meV": 0, "conduction_spin_splitting_coefficient_α_eV_Å": 0}, "structure": {"cell": {"a": 7.016, "b": 4.116, "c": 7.132, "beta": 108.1}, "sites": [["Ca", "1a", 0, 0, 0], ["Y", "1f", 0, 0.5, 0.5], ["Y", "1g", 0.5, 0, 0.5], ["Se", "2m", 0.2419, 0, 0.7342], ["Se", "2n", 0.258, 0.5, 0.2563]], "relaxed_in": "r²SCAN+rVV10", "starting_structure": "a calculated one, made by putting other elements into a structure from the Materials Project or the Crystallography Open Database and relaxing it with the learned potential PET-OMat"}, "ground_state": {"method": "r²SCAN+rVV10", "program": "dft", "energy_above_hull_meV_per_atom": 17, "magnetic_order": "none"}, "notes_on_the_results": {"notes": ["Without the coupling, the valence edge at Γ has three levels within 205 meV. With it, the second pair of levels there lies 118 meV lower than the first, and the third 486 meV lower. That fits one threefold level which the crystal field has split, with a split-off energy of 398 meV, though the levels' orbitals weren't examined.", "Without the coupling, the conduction edge isn't a threefold level that lies clear of the other bands, so it gets no split-off energy.", "The remaining notes are on the crystal's structure and ground state.", "The crystal lies 17 meV per atom above another structure of this formula, one built by analogy with a form of CaY₂S₄, in space group Pnma."]}, "run_times": {"this_property": ["r²SCAN single point, 2 runs (7 atoms): 7 s (54 k-points) and 14 s (210 k-points) on 4 vCPUs (AMD EPYC).", "r²SCAN single point with band energies, 2 runs (7 atoms, 54 k-points): 8 s (bands at 5 k-points) and 20 s (bands at 114 k-points) on 4 vCPUs (AMD EPYC).", "r²SCAN+SOC single point with band energies (7 atoms, 54 k-points, with a search for the band edges over many further k-points): 13 s on 16 vCPUs (AMD EPYC).", "Together these used 6.7 vCPU-minutes."]}}